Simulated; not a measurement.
{"formula": "Sr2FePtO6", "space_group": "P2_1/c", "property": "Bader charges", "method": {"name": "r²SCAN+U (U = 2.5 eV on Fe), with Bader's analysis of the density", "program": "our DFT code", "known_error": "In our tests on over 100 crystals, our DFT code's and VASP's mean charges of an element differed by 0.01 e in the median, and by about 0.3 e at most, in perchlorates, where our DFT code's match a calculation with all the electrons."}, "notes": ["A Bader charge is not an oxidation state: in a salt it's usually smaller, and in an alloy it also counts how the atoms share the space.", "Our own script averages the atoms' charges, and gives any maximum of the density on a bond between two like atoms of a non-metal or metalloid to those atoms.", "Electrons between the atoms, as in an electride, count as an atom's unless the density has a maximum there.", "The values leave out spin–orbit coupling.", "The remaining notes are on the crystal's structure and ground state.", "The magnetic orders were compared without spin–orbit coupling, which is strong on Pt, and can change which is lowest.", "r²SCAN+U can choose the wrong magnetic order, or give one to a crystal that really has none."], "caution": "The crystal's structure or ground state is in some doubt; see the notes after the results.", "structure": {"cell": {"a": 5.592, "b": 5.553, "c": 9.651, "beta": 125.39}, "sites": [["Sr", "4e", 0.252, 0.0144, 0.7499], ["Fe", "2a", 0, 0, 0], ["Pt", "2d", 0.5, 0, 0.5], ["O", "4e", 0.2024, 0.0031, 0.2509], ["O", "4e", 0.2555, 0.7282, 0.0252], ["O", "4e", 0.2972, 0.2299, 0.025]], "relaxed_in": "r²SCAN+U (U = 2.5 eV on Fe)", "starting_structure": "a calculated one from the Alexandria database"}, "values": {"mean_charges_e": {"Sr": 1.63, "Fe": 1.94, "Pt": 1.79, "O": -1.17}, "mean_basin_volumes_Å3": {"Sr": 15.5, "Fe": 7.2, "Pt": 11.4, "O": 12.1}}, "ground_state": {"method": "r²SCAN+U", "program": "our DFT code", "energy_above_hull_meV_per_atom": 0, "magnetic_order": "ferromagnetic", "kind_of_order_is_decided_in_this_method": false}, "notes_on_the_results": {"notes": ["The remaining notes are on the crystal's structure and ground state.", "The magnetic order is undecided, since the lowest states are too close to rank with confidence.", "The crystal comes out as a metal with its U, which suits insulators: a U favours moments, and an order of charges or orbitals that would open a gap can be missed.", "Spin–orbit coupling takes the ground state's density of states at the Fermi level from 0.32 to 0.40 per eV per atom."]}, "run_times": {"this_property": ["Our DFT code, r²SCAN+U single point with Bader charges (20 atoms, 400 k-points, spin-polarised): 90 s on 16 vCPUs (AMD EPYC)."]}}